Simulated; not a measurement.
{"formula": "La2SiO5", "space_group": "C2/c", "property": "refractive index and optical absorption", "method": {"name": "r²SCAN by independent particles, moved to HSE06's gap, without excitons, local fields, phonons or spin–orbit coupling", "program": "dft", "known_error": "In our tests on 54 crystals with direct gaps over 1.2 eV, it missed the refractive index measured below the gap by 3% on average, while Abbe numbers were about a quarter too high, and absorption near the edge was often only half the measured."}, "notes": ["r²SCAN misplaces the f levels of La, so the transitions from or to them are unreliable.", "The remaining notes are on the crystal's structure and ground state.", "The gap in r²SCAN is typically 20 to 30% too narrow, by our tests."], "caution": "The crystal's structure or ground state is in some doubt; see the notes after the results.", "structure": {"cell": {"a": 11.433, "b": 11.853, "c": 11.655, "beta": 98.8}, "sites": [["La", "8f", 0.0253, 0.1383, 0.4294], ["La", "8f", 0.1411, 0.3571, 0.9302], ["La", "8f", 0.1915, 0.3327, 0.2575], ["Si", "4e", 0, 0.8725, 0.25], ["Si", "8f", 0.1683, 0.4023, 0.5595], ["O", "4e", 0, 0.248, 0.25], ["O", "8f", 0.0217, 0.0514, 0.637], ["O", "8f", 0.0595, 0.3123, 0.5389], ["O", "8f", 0.1155, 0.2077, 0.7898], ["O", "8f", 0.1293, 0.4818, 0.1197], ["O", "8f", 0.1659, 0.22, 0.0767], ["O", "8f", 0.2047, 0.4439, 0.4344], ["O", "8f", 0.2159, 0.1567, 0.3661]], "relaxed_in": "r²SCAN", "starting_structure": "a calculated one from the Materials Project"}, "values": {"refractive_index_at_long_wavelengths": 1.8, "electronic_permittivity": 3.22, "refractive_index_at_589_nm": 1.82, "refractive_index_at_589_nm_by_polarisation": {"at 40° from c": 1.8, "at 31° from a": 1.83, "along b": 1.83}, "birefringence_at_long_wavelengths": 0.036, "birefringence_at_589_nm": 0.038, "abbe_number": 47, "onset_of_direct_absorption_at_1_per_μm_eV": 6.15, "onset_above_band_gap_eV": 0.58, "onset_of_direct_absorption_at_10_per_μm_eV": 6.64, "direct_absorption_at_589_nm_per_μm": 0, "efficiency_of_an_ideal_solar_cell_0.5_μm_thick_by_direct_absorption_percent": 0.0}, "measured": ["Measured on La2OSiO4 (P21/c): refractive index 1.855 (at 589 nm, middle principal value).", "Measured on La2OSiO4 (P21/c): refractive index 1.875 (at 589 nm, greatest principal value)."], "ground_state": {"method": "r²SCAN", "program": "dft", "energy_above_hull_meV_per_atom": 76, "magnetic_order": "none"}, "notes_on_the_results": {"notes": ["Every transition is moved up by 1.07 eV, which makes the least direct gap 5.57 eV, as in HSE06. That is also its band gap.", "The transition across r²SCAN's least direct gap, at Γ, is weak: its Kane energy 2|p|²/m is 0.03 eV, as a mean over polarisations. The first transition at that point whose mean Kane energy is 1 eV or more lies 1.32 eV higher.", "Direct absorption that is under 1 per μm, but can still matter in a thick piece, begins at the least direct gap of 5.57 eV.", "Some polarisation reaches 1 per μm at 6.12 eV, and at 6.25 eV all of them do, a spread of 0.13 eV. The first polarisation lies at 30° from c and the last along b, 90° apart.", "Up to 13 eV, the mean ε₂, smoothed, has peaks of 3.4 at 7.5 eV and 4.4 at 10.4 eV.", "The onsets share the error of HSE06's gap. In our tests on crystals other than halides to which it gave 4 to 6 eV, HSE06 missed 14 measured band gaps by 0.4 eV on average, nearly always too narrow, and 28 edges of absorption by as much, either way.", "The remaining notes are on the crystal's structure and ground state.", "The crystal lies 76 meV per atom above another structure of this formula, one from the Materials Project in space group P2_1/c."]}, "run_times": {"this_property": ["HSE06 single point with band energies (48 atoms, 8 k-points, bands at 3 k-points): 46 s on 32 vCPUs (AMD EPYC).", "r²SCAN single point with independent-particle optics, 2 runs (48 atoms, 24 k-points): 40 s (1 k-point for the optics, 232 empty bands) and 16 min (302 empty bands) on 16 vCPUs (AMD EPYC).", "Together these used 4.9 vCPU-hours."]}}